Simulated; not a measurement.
{"formula": "Sr2Pb2CuFeO6", "space_group": "Pnc2", "property": "altermagnetism and spin splitting", "method": {"name": "r²SCAN+U (U = 2.5 eV on Fe)", "program": "dft", "known_error": "Its classing of a given order agreed with a second analysis for all 137 antiferromagnets in our tests, so it is as sure as the calculated order and structure."}, "notes": ["In the calculated order, spins are opposed in all of the Fe–Fe pairs at 3.91 Å and in none at 5.48 Å. The real crystal's pattern can be another.", "The values leave out spin–orbit coupling.", "The remaining notes are on the crystal's structure and ground state.", "r²SCAN binds monovalent Cu in oxides too weakly against divalent Cu and the metal, by about 0.1 eV for each Cu atom in our test against measurement. So it makes Cu₂O unstable against CuO and Cu, though the real one is stable.", "In our tests on oxides, the gap in r²SCAN with a U missed measured ones by 0.5 eV on average, and was about as often too wide as too narrow.", "With spin–orbit coupling a gap in r²SCAN+U is usually too narrow, so it needn't be nearer the real one than the gap without.", "r²SCAN+U can choose the wrong magnetic order, or give one to a crystal that really has none."], "caution": "The crystal's structure or ground state is in some doubt; see the notes after the results.", "values": {"is_altermagnet": false, "largest_spin_moment_within_a_sphere_μB": 3.86, "best_other_order_less_best_altermagnet_meV_per_magnetic_atom": -2.7}, "structure": {"cell": {"a": 12.217, "b": 5.567, "c": 5.482}, "sites": [["Sr", "4c", 0.3577, -0.0005, 0], ["Pb", "4c", 0.1461, 0.0118, 0.4881], ["Cu", "2a", 0, 0, 0.0276], ["Fe", "2b", 0.5, 0, 0.4991], ["O", "4c", 0.1463, 0.0785, 0.0463], ["O", "4c", 0.3226, -0.0085, 0.4992], ["O", "4c", 0.4981, 0.2499, 0.2489]], "relaxed_in": "r²SCAN+U (U = 2.5 eV on Fe)", "starting_structure": "a measured one from the Crystallography Open Database"}, "ground_state": {"method": "r²SCAN+U", "program": "dft", "energy_above_hull_meV_per_atom": 5, "magnetic_order": "antiferromagnetic"}, "notes_on_the_results": {"notes": ["It isn't an altermagnet, since a translation takes one spin's atoms to the other's, which makes the two spins' bands the same at every k-point. Of the orders that were searched, the best altermagnet lies 2.7 meV per Fe higher. That compares the best order of each sort on the structure and k-points of the search's rougher runs, and so leaves out what each gains by relaxing. The two oppose about the same shares of the near pairs of spins, so a list of orders by those shares may show them as one.", "The remaining notes are on the crystal's structure and ground state.", "The ground state's band edges weren't searched for again with spin–orbit coupling, so its gap with that may be too wide."]}}